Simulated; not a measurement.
{"formula": "Hf2ON2", "space_group": "P1", "property": "point defect", "of": {"defect": "N on O's site", "site": ["O", "1a", 0.2375, 0.7772, 0.7392]}, "method": {"name": "HSE06 supercell at one k-point, with the atoms held where r²SCAN left them after a search in PBEsol, and corrected for its size", "program": "VASP 6.6.1, with our DFT code for the band gap and the permittivities, and pydefect 0.10.1 for the correction", "known_error": "This sort of defect wasn't checked systematically, but donors' levels deeper than 0.1 eV were 0.3 eV from measured ones on average, and anion vacancies' 0.5 eV; it binds localised holes less deeply than our study in r²SCAN, by up to 2 eV in the widest gaps."}, "notes": ["Only the nearest neighbours are listed, so longer bonds may be left out.", "The remaining notes are on the crystal's structure and ground state.", "The gap in r²SCAN is typically 20 to 30% too narrow, by our tests."], "caution": "Some of these results are doubtful; see the notes after them.", "structure": {"cell": {"a": 8.684, "b": 8.703, "c": 8.708, "alpha": 109.33, "beta": 109.51, "gamma": 109.39}, "sites": [["Hf", "1a", 0, 0, 0], ["Hf", "1a", 0.0101, 0.5, 0.5016], ["Hf", "1a", 0.036, 0.2511, 0.7815], ["Hf", "1a", 0.2265, 0.4716, 0.2614], ["Hf", "1a", 0.2621, 0.2144, 0.4668], ["Hf", "1a", 0.2725, 0.7152, 0.9689], ["Hf", "1a", 0.3003, 0.0375, 0.7523], ["Hf", "1a", 0.4831, 0.7432, 0.7117], ["Hf", "1a", 0.5101, 0.001, 0.4894], ["Hf", "1a", 0.5303, 0.5073, 0.0077], ["Hf", "1a", 0.5488, 0.2533, 0.2856], ["Hf", "1a", 0.7275, 0.9585, 0.2493], ["Hf", "1a", 0.7551, 0.7825, 0.5299], ["Hf", "1a", 0.7696, 0.2968, 0.0369], ["Hf", "1a", 0.7929, 0.5306, 0.7409], ["Hf", "1a", 0.9803, 0.7546, 0.2206], ["O", "1a", 0.0552, 0.9895, 0.766], ["O", "1a", 0.0639, 0.7807, 0.0134], ["O", "1a", 0.2375, 0.7772, 0.7392], ["O", "1a", 0.2675, 0.2704, 0.7287], ["O", "1a", 0.2849, 0.238, 0.2262], ["O", "1a", 0.2885, 0.5127, 0.0482], ["O", "1a", 0.5558, 0.0291, 0.7769], ["O", "1a", 0.7884, 0.2304, 0.2672], ["N", "1a", 0.0089, 0.4627, 0.7349], ["N", "1a", 0.024, 0.5448, 0.2754], ["N", "1a", 0.2409, 0.9575, 0.475], ["N", "1a", 0.2532, 0.4657, 0.5156], ["N", "1a", 0.4645, 0.9669, 0.2257], ["N", "1a", 0.4765, 0.727, 0.45], ["N", "1a", 0.5003, 0.2602, 0.0321], ["N", "1a", 0.5177, 0.7343, 0.9622], ["N", "1a", 0.5436, 0.2743, 0.5446], ["N", "1a", 0.7433, 0.4907, 0.9544], ["N", "1a", 0.7447, 0.7663, 0.7746], ["N", "1a", 0.7518, 0.7271, 0.2706], ["N", "1a", 0.7752, 0.5336, 0.4843], ["N", "1a", 0.7886, 0.047, 0.5361], ["N", "1a", 0.9653, 0.2254, 0.984], ["N", "1a", 0.9786, 0.0157, 0.2351]], "relaxed_in": "r²SCAN", "starting_structure": "a calculated one from the Materials Project"}, "values": {"host_band_gap_eV": 3.16, "stable_charges": [0, -1], "further_charges_may_be_stable": true, "transition_levels": [{"charges": "0/-1", "above_valence_band_eV": null, "below_conduction_band_eV": null}]}, "ground_state": {"method": "r²SCAN", "program": "our DFT code", "energy_above_hull_meV_per_atom": 6, "magnetic_order": "none"}, "notes_on_the_results": {"notes": ["Charges from +1 to −1 were calculated, in a supercell of 80 atoms whose images lie 10.0 Å apart. There, at one mean-value k-point, away from Γ, VASP relaxed twelve defect structures with PBEsol, and then, with r²SCAN, the best at each charge that the defect held. A relaxation stops, often at its first step in the second functional, once it is predicted to gain under 4 meV more in the first or 8 meV in the second, and that gain is counted. One that runs out of steps may have up to 50 meV left. The size correction (after Kumagai and Oba) uses a static permittivity of 24 to 26 by axis. Of three sites it is on the one that is lowest at a charge of −1, by 0.11 and 0.21 eV in PBEsol. Its other charges were started only there, and on another site its levels may differ. Of the eight sites that O has, only three were calculated.", "VASP then ran HSE06 on two of the defect's structures and on the perfect cell, with the atoms held. Those are the states that were stable in r²SCAN or might become so, and the hybrid hasn't tested any other charge. The valence-band top is the perfect cell's highest level, moved by r²SCAN's step from its k-point to the true top, and the gap of 3.2 eV is HSE06's by our DFT code. These values leave out spin–orbit coupling, which hardly changes the ground state's gap.", "A carrier is widely spread in the hybrid. In so small a cell its exchange with itself and the size correction then make its level too deep, so that isn't settled. In our tests such acceptors came out 0.15 to 0.35 eV deeper than measured.", "As the Fermi level rises through the gap, the defect's charge goes from 0 to −1. (0/−1) isn't settled, and came out 0.36 eV above the valence-band top and 2.80 eV below the conduction-band bottom. No positive state was found to be stable in the gap (but no starting structure put a second hole into the first one's distortion).", "Counting from the valence-band top, the study from r²SCAN's energies, in the same gap, has (0/−1) at 0.41 eV. That study's energy at a charge of 0 isn't plain r²SCAN's, whose self-interaction tends to spread a carrier. The trapped hole's energy is taken from its orbital, as calculated in the same structure without that carrier.", "At a charge of −1, it has 4 Hf at 2.06 to 2.24 Å, where O had 4 Hf at 2.10 to 2.33 Å. At a charge of 0, with one unpaired electron and 56% of the atoms' spin on two N, it has 4 Hf at 2.07 to 2.25 Å, where O had 4 Hf at 2.10 to 2.33 Å.", "At a charge of 0 a carrier has a wide orbital, which in so small a cell gains up to 0.13 eV too much by exchange with itself, so it may be bound that much less. With self-interaction taken out, the study in r²SCAN traps a hole 0.41 eV from the valence-band top, at a charge of 0. Methods can differ by half an eV or more on such a carrier, even on one structure.", "HSE06 often makes so wide a gap too narrow, by a few tenths of an eV or, in the widest, by over 2 eV, so levels may lie further from one edge or both than is given, and one just inside the true gap may be missed.", "The remaining notes are on the crystal's structure and ground state.", "The crystal lies 6 meV per atom above another structure of this formula, one from the Materials Project in space group P1 too but with its atoms arranged differently."]}, "run_times": {"this_property": ["Our DFT code, r²SCAN single point (40 atoms, 3×3×3 k-mesh): 17 s on 16 vCPUs (AMD EPYC).", "Our DFT code, HSE06 single point with band energies (40 atoms, 3×3×3 k-mesh, bands at 3 k-points): 11 min on 32 vCPUs (Intel Xeon).", "Our DFT code, r²SCAN single point with band energies (40 atoms, 48 k-points, bands at 4 k-points): 1.7 min on 16 vCPUs (Intel Xeon).", "Our DFT code, r²SCAN DFPT Γ-point phonons, permittivity and Born charges with their ground state (40 atoms, 3×3×3 k-mesh, further k-points of its own for the field's response): 9.5 min on 16 vCPUs (AMD EPYC).", "pydefect, finite-size charge corrections, 18 runs: 1 to 6 s each on 4 vCPUs, summing to 48 s.", "Its runs, timed or not, include those on the perfect crystal, and the semilocal search for the defect's structures."]}}